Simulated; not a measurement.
{"material": "amorphous SiO₂/largely crystalline HfO₂ with an oxide layer of 75% Mg and 25% V", "family": "dipole layers between amorphous silica and largely crystalline hafnia", "design": {"dopant": "V", "codopant": "Mg", "share": 75}, "added_cations_1e14_per_cm2": {"Mg": 5.44, "V": 1.81}, "method": "Learned potentials made this structure. NEP89 quenched the two films, and PET-MAD relaxed them, and then, with every mass set to 25 u, melted the middle of the stack at 5000 K, held it at 3200 K for 4.5 ps, cooled it to 1400 K in 9 ps and then to 100 K, and relaxed it. r²SCAN at 500 eV (PAW, Γ point, dipole correction) then relaxed it for up to 12 steps, towards 0.12 eV/Å. Atoms tagged 0 stayed where the potentials put them, and those tagged 2 moved as one body. The undoped stacks' and crystalline oxides' values were calculated beforehand in the DFT code, with the same PAW files. A threshold shift is the vacuum step of a blank, which is the same stack with a layer of HfO₂, less this stack's.", "check_against_measurements": "This method missed its check: for six elements, differences between mean shifts were 0.32 V off, where 0.25 was allowed and predicting no change gives 0.44. That supports a large change's direction, and not its size. The other quantities are unchecked. No measured shift was compared for V.", "limits": "There is no silicon channel, gate metal or fixed charge, and the layer was put at the interface by hand. The potentials have no explicit long-range electrostatics. PET-MAD's energies favour large dipoles more than r²SCAN's do, so it probably exaggerates differences between layers. The slab's free faces can set its gap. The melt's height is fixed by an assumed volume for each oxide, which the added thickness mostly repeats.", "note": "This is one small glass. Its step scatters from glass to glass by 0.6 to 1.2 V, depending on the layer, so only the mean of many is a prediction. A state's shares are as the DFT code divides it among the atoms, and another division would give other shares.", "zero_of_the_shifts": "The blank only adds HfO₂ to HfO₂, which should shift nothing, yet its vacuum step lies 0.26 ± 0.05 V from that of the stack with no layer, for an unknown cause. So the zero of these shifts is unsure by about that much, and those from the blank were mostly more negative than the measured ones.", "threshold_shift_of_all_cells_V": {"mean": -0.298, "standard_error": 0.081, "cells": 127, "mean_from_the_stack_with_no_layer": -0.029}, "r2SCAN": {"vacuum_step_hafnia_less_silica_eV": -0.456, "slab_gap_eV": 1.998, "highest_filled_state_shares": {"O": 0.95, "Si": 0.0, "Hf": 0.05, "Mg": 0.0, "V": 0.0}, "lowest_empty_state_shares": {"O": 0.27, "Si": 0.01, "Hf": 0.01, "Mg": 0.0, "V": 0.7}, "threshold_shift_V": -1.401, "largest_force_left_eV_per_angstrom": 0.317, "dopants": {"Mg": {"effective_coordination_number": 4.12, "oxygen_bond_angstrom": 2.043, "share_of_its_oxygens_on_Si": 0.43, "share_of_its_oxygens_on_Hf": 0.7}, "V": {"effective_coordination_number": 3.83, "oxygen_bond_angstrom": 1.705, "share_of_its_oxygens_on_Si": 0.25, "share_of_its_oxygens_on_Hf": 0.75}}, "Si_O_Si_bridges": 41, "oxygens_on_one_Si": 14, "O_O_bonds": 0}, "structure_from_the_learned_potentials": {"cell_angstrom": [10.5, 10.5, 29.0], "elements": "O O Si O Si O O O O O Si Si O O O O O O O Si O O Si O O O O O Si O O O O Si O Si O Si O O Si O O O Si O O O Si O Si Si Si Si Si O O O O O O O O O Si Si Si Si O Si O Si Hf O O O Hf Hf O O O O O O Hf Hf O O O O O O O O O O O O O O O Hf Hf O O Hf Hf O O Hf Hf O O O Hf O O Hf Hf Hf O Hf O O O O O Hf O O Hf Hf O Hf O O O O Hf Hf O O Hf Hf Mg V O O O O O Mg O O O O V O Mg Mg Mg O Mg", "tags": "0001001101111000001110110011010100000101011001001011111111001111100000001122122121212221211112212222221121111222212211221121211222112111121211121111111111111111111", "positions_angstrom": [[3.497, 2.172, 6.434], [4.709, 10.22, 8.761], [0.591, 2.062, 8.796], [8.797, 0.889, 10.772], [2.102, 1.363, 6.444], [1.678, 7.81, 5.336], [0.758, 1.872, 10.384], [9.657, 5.474, 12.902], [9.574, 1.588, 8.452], [10.474, 0.73, 12.72], [6.76, 3.971, 9.921], [10.055, 1.65, 11.465], [7.938, 4.718, 10.801], [1.025, 2.388, 5.779], [9.637, 4.157, 6.527], [4.038, 8.484, 5.988], [7.383, 0.137, 8.403], [5.687, 0.768, 6.594], [5.35, 7.522, 10.596], [9.349, 4.778, 11.517], [2.975, 1.241, 13.272], [10.448, 8.305, 9.069], [4.595, 1.026, 9.74], [3.444, 5.606, 10.35], [1.365, 6.654, 7.717], [8.922, 6.267, 8.148], [10.217, 5.849, 10.413], [2.379, 7.763, 10.011], [2.509, 8.99, 6.094], [1.126, 5.187, 20.035], [2.26, 10.498, 5.569], [3.25, 0.856, 10.63], [4.19, 7.248, 8.365], [8.236, 1.189, 9.271], [9.948, 6.637, 5.801], [6.011, 10.142, 7.735], [7.526, 5.428, 6.107], [3.964, 7.044, 9.911], [5.747, 3.474, 6.509], [6.956, 9.453, 11.436], [4.978, 2.168, 7.048], [9.988, 8.499, 12.55], [7.431, 2.593, 9.397], [4.911, 2.234, 8.692], [9.001, 5.64, 6.656], [8.086, 7.478, 10.312], [5.216, 6.1, 6.469], [1.629, 1.094, 7.993], [3.59, 2.29, 14.377], [0.963, 3.523, 8.156], [6.806, 7.865, 11.265], [9.392, 7.034, 9.478], [6.017, 0.094, 12.072], [3.154, 0.15, 12.114], [0.47, 9.66, 12.923], [5.503, 3.98, 10.897], [6.905, 7.252, 12.772], [4.485, 3.365, 13.605], [6.573, 4.87, 8.562], [2.074, 9.091, 7.647], [9.041, 6.973, 15.3], [5.772, 1.113, 10.839], [0.334, 4.83, 15.459], [1.928, 9.6, 12.185], [10.118, 6.146, 16.073], [6.244, 4.941, 6.955], [4.938, 7.596, 6.997], [1.471, 7.997, 8.642], [6.199, 8.6, 7.269], [1.042, 6.544, 6.118], [1.518, 5.007, 5.834], [0.704, 3.779, 6.554], [1.172, 3.352, 16.778], [4.788, 2.799, 19.314], [6.341, 6.588, 21.849], [9.841, 4.065, 21.659], [6.376, 4.185, 19.549], [8.091, 5.473, 22.141], [8.086, 9.352, 23.594], [0.987, 7.158, 16.363], [6.341, 4.064, 21.657], [6.42, 0.889, 17.509], [2.84, 6.588, 21.85], [9.753, 5.806, 17.62], [4.59, 5.474, 22.14], [1.089, 0.225, 22.126], [8.094, 6.913, 23.661], [6.711, 5.439, 17.865], [9.84, 1.345, 21.841], [10.034, 7.863, 19.055], [10.261, 3.094, 18.201], [8.095, 0.16, 20.027], [7.781, 2.927, 18.941], [4.588, 9.353, 23.598], [4.59, 6.912, 23.664], [10.382, 2.096, 15.933], [6.337, 9.316, 21.645], [4.588, 4.099, 23.61], [9.84, 6.591, 21.839], [4.588, 1.657, 23.655], [9.84, 9.319, 21.643], [6.341, 8.063, 23.231], [4.06, 4.656, 12.169], [4.638, 10.333, 20.101], [2.84, 9.314, 21.644], [1.082, 6.57, 18.582], [8.706, 2.068, 17.266], [8.287, 0.694, 15.605], [5.002, 3.716, 16.8], [1.089, 5.473, 22.139], [9.84, 8.061, 23.226], [1.091, 4.099, 23.611], [1.09, 1.657, 23.657], [9.59, 0.241, 17.767], [2.84, 8.062, 23.232], [2.839, 1.34, 21.839], [2.202, 5.0, 17.801], [6.428, 0.377, 15.303], [9.84, 2.807, 23.239], [6.34, 2.806, 23.237], [5.926, 5.86, 15.223], [3.018, 4.075, 19.46], [8.089, 4.099, 23.613], [7.597, 3.517, 16.095], [2.838, 4.064, 21.656], [4.542, 5.255, 19.955], [6.137, 9.005, 15.033], [4.588, 0.224, 22.125], [1.085, 6.912, 23.661], [6.34, 1.34, 21.843], [4.421, 1.755, 17.582], [5.266, 7.402, 14.261], [8.089, 1.657, 23.659], [2.886, 9.652, 19.335], [1.138, 10.495, 19.928], [1.714, 9.6, 17.004], [4.522, 1.445, 15.459], [1.088, 9.352, 23.597], [9.823, 9.756, 19.444], [8.09, 0.227, 22.126], [7.127, 8.421, 18.583], [8.057, 5.382, 20.048], [6.422, 10.054, 19.142], [2.84, 2.806, 23.235], [8.203, 6.789, 18.597], [1.839, 8.595, 15.728], [2.562, 7.783, 18.986], [6.527, 0.846, 13.359], [4.557, 9.842, 12.365], [9.827, 3.224, 11.913], [0.773, 9.552, 14.579], [1.621, 5.98, 11.042], [2.311, 2.986, 15.068], [2.034, 4.605, 12.332], [3.386, 8.194, 15.178], [3.954, 10.374, 17.803], [6.34, 4.625, 16.394], [4.205, 6.442, 12.913], [8.845, 7.195, 13.434], [10.169, 0.187, 15.848], [0.716, 4.163, 13.684], [2.572, 2.48, 18.063], [9.498, 4.027, 19.68]]}, "structure_after_r2SCAN": {"cell_angstrom": [10.5, 10.5, 29.0], "elements": "O O Si O Si O O O O O Si Si O O O O O O O Si O O Si O O O O O Si O O O O Si O Si O Si O O Si O O O Si O O O Si O Si Si Si Si Si O O O O O O O O O Si Si Si Si O Si O Si Hf O O O Hf Hf O O O O O O Hf Hf O O O O O O O O O O O O O O O Hf Hf O O Hf Hf O O Hf Hf O O O Hf O O Hf Hf Hf O Hf O O O O O Hf O O Hf Hf O Hf O O O O Hf Hf O O Hf Hf Mg V O O O O O Mg O O O O V O Mg Mg Mg O Mg", "tags": "0001001101111000001110110011010100000101011001001011111111001111100000001122122121212221211112212222221121111222212211221121211222112111121211121111111111111111111", "positions_angstrom": [[3.497, 2.172, 6.434], [4.709, 10.22, 8.761], [0.591, 2.062, 8.796], [8.818, 0.892, 10.762], [2.102, 1.363, 6.444], [1.678, 7.81, 5.336], [0.788, 1.89, 10.374], [9.655, 5.471, 12.927], [9.574, 1.588, 8.452], [10.545, 0.718, 12.637], [6.76, 3.978, 9.921], [10.07, 1.673, 11.434], [7.924, 4.73, 10.818], [1.025, 2.388, 5.779], [9.637, 4.157, 6.527], [4.038, 8.484, 5.988], [7.383, 0.137, 8.403], [5.687, 0.768, 6.594], [5.35, 7.595, 10.61], [9.335, 4.781, 11.537], [3.198, 1.18, 13.527], [10.448, 8.305, 9.069], [4.669, 1.036, 9.769], [3.421, 5.699, 10.468], [1.365, 6.654, 7.717], [8.922, 6.267, 8.148], [10.222, 5.847, 10.435], [2.386, 7.822, 10.003], [2.509, 8.99, 6.094], [1.738, 5.726, 19.944], [2.26, 10.498, 5.569], [3.398, 0.967, 10.776], [4.19, 7.248, 8.365], [8.236, 1.189, 9.271], [9.948, 6.637, 5.801], [6.011, 10.142, 7.735], [7.526, 5.428, 6.107], [3.955, 7.1, 9.927], [5.747, 3.474, 6.509], [7.075, 9.478, 11.354], [4.978, 2.168, 7.048], [10.201, 8.437, 12.314], [7.46, 2.615, 9.379], [4.911, 2.234, 8.692], [9.001, 5.64, 6.656], [8.084, 7.467, 10.242], [5.216, 6.1, 6.469], [1.629, 1.094, 7.993], [4.053, 2.276, 14.45], [0.963, 3.523, 8.156], [6.854, 7.902, 11.207], [9.417, 7.023, 9.473], [6.227, 0.143, 12.067], [3.35, 0.21, 12.243], [0.585, 9.657, 12.766], [5.468, 3.992, 10.838], [7.04, 7.338, 12.718], [4.774, 3.267, 13.434], [6.573, 4.87, 8.562], [2.074, 9.091, 7.647], [9.468, 7.192, 15.266], [5.908, 1.109, 10.802], [0.968, 5.279, 15.424], [2.11, 9.675, 12.179], [10.627, 6.502, 16.057], [6.244, 4.941, 6.955], [4.938, 7.596, 6.997], [1.471, 7.997, 8.642], [6.199, 8.6, 7.269], [1.042, 6.544, 6.118], [1.518, 5.007, 5.834], [0.704, 3.779, 6.554], [1.838, 3.832, 16.766], [5.384, 3.323, 19.321], [6.95, 7.163, 21.763], [10.45, 4.64, 21.573], [6.962, 4.683, 19.458], [8.7, 6.047, 22.055], [8.695, 9.926, 23.509], [1.396, 7.637, 16.36], [6.95, 4.638, 21.571], [6.736, 0.97, 17.536], [3.449, 7.162, 21.765], [10.331, 6.159, 17.626], [5.199, 6.048, 22.055], [1.698, 0.8, 22.041], [8.702, 7.488, 23.575], [7.248, 5.913, 17.771], [10.448, 1.919, 21.755], [10.66, 8.373, 18.93], [10.869, 3.464, 18.098], [8.738, 0.749, 19.95], [8.297, 3.406, 18.696], [5.197, 9.927, 23.513], [5.199, 7.487, 23.578], [10.877, 2.723, 15.591], [6.946, 9.891, 21.56], [5.197, 4.674, 23.524], [10.449, 7.165, 21.753], [5.197, 2.232, 23.57], [10.45, 9.894, 21.558], [6.95, 8.637, 23.146], [4.081, 4.655, 12.215], [5.214, 10.955, 19.935], [3.449, 9.888, 21.559], [1.687, 7.1, 18.475], [9.309, 2.596, 17.093], [8.716, 1.145, 15.571], [5.717, 3.937, 16.734], [1.698, 6.048, 22.054], [10.45, 8.635, 23.14], [1.7, 4.674, 23.526], [1.698, 2.231, 23.572], [10.199, 0.761, 17.617], [3.449, 8.637, 23.146], [3.448, 1.914, 21.754], [2.793, 5.518, 17.679], [6.896, 0.497, 15.331], [10.449, 3.381, 23.153], [6.949, 3.38, 23.152], [6.299, 6.166, 15.186], [3.634, 4.637, 19.409], [8.698, 4.673, 23.528], [8.308, 4.112, 15.927], [3.447, 4.638, 21.57], [5.18, 5.821, 19.867], [6.574, 9.115, 15.004], [5.197, 0.798, 22.039], [1.694, 7.486, 23.575], [6.948, 1.915, 21.757], [4.97, 2.13, 17.671], [5.497, 7.621, 14.191], [8.698, 2.232, 23.574], [3.42, 10.151, 19.382], [1.674, 11.014, 19.86], [2.058, 10.285, 16.404], [5.121, 1.572, 15.48], [1.698, 9.926, 23.512], [10.396, 10.27, 19.302], [8.699, 0.801, 22.04], [7.872, 8.858, 18.662], [8.667, 5.85, 19.963], [7.082, 10.423, 19.284], [3.449, 3.38, 23.149], [8.824, 7.211, 18.508], [2.136, 8.986, 15.456], [3.151, 8.333, 18.787], [6.861, 0.859, 13.321], [4.769, 9.906, 12.435], [9.808, 3.224, 11.888], [0.784, 9.598, 14.404], [1.599, 6.013, 11.228], [3.015, 3.061, 15.372], [2.05, 4.582, 12.489], [3.673, 8.57, 14.873], [3.909, 11.012, 17.741], [6.928, 5.019, 16.323], [4.42, 6.366, 13.053], [9.007, 7.278, 13.42], [10.702, 0.692, 15.63], [0.62, 4.125, 13.862], [3.154, 3.062, 18.18], [10.17, 4.58, 19.536]]}, "run_times": ["melt and quench of 2 cells with the learned potential PET-MAD, 64 runs (163 atoms): 3,228 to 6,364 s each on 4 vCPUs (AMD EPYC, Intel Xeon).", "r²SCAN relaxation, 128 runs (163 atoms): 107 to 753 s each on 16 vCPUs (AMD EPYC, Intel Xeon).", "HSE06 single point, 4 runs (163 atoms): 547 to 902 s each on 16 vCPUs (AMD EPYC, Intel Xeon)."]}